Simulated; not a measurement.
{"property": "capture of carriers at a defect's level", "host": "α-Al₂O₃", "formula": "Al2O3", "space_group": "R-3c", "defect": "Ga on a site of Al next to Mg on a site of Al", "symbol": "Ga_Al–Mg_Al", "level": "(0/-1)", "series": ["Capture at the levels of Ga_Al–Mg_Al in α-Al₂O₃", "Capture at the (0/-1) level of Ga_Al in α-Al₂O₃, alone and with a neighbouring defect", "Capture at the (0/-1) level of Mg_Al in α-Al₂O₃, alone and with a neighbouring defect"], "method": "Every value is calculated by DFT, and not measured, in our plane-wave PAW DFT code. Each is under its method's name: the screened hybrid HSE06; DD-r²SCAN, which is r²SCAN with a share of 1/ε∞ = 0.322 of unscreened exact exchange; the middle-range hybrid HISS; or plain r²SCAN, whose gap is too narrow. The cell has 190 sites, on r²SCAN's lattice, with one mean-value k-point and smooth cutoffs centred on 510 eV (HSE06 and HISS) and 540 eV (DD-r²SCAN and r²SCAN). Each charge's start came from a search of many sites, shapes and spins in r²SCAN and HSE06, on an earlier build. HSE06 relaxed those starts. To find two states that a downhill path joins, one charge's structure is then given the other charge and relaxed. Each method relaxed both states at those spins, and followed each along the line through the minima, with closed shells kept unpolarised. Lower electronic states were searched for at both minima's structures, and not at the other points. The points take a looser SCF tolerance than the default, which moved a test's energy by under 0.2 meV. Where the carrier leaves its orbital on the defect, the difference of the two curves is extended as a straight line. Levels have Kumagai and Oba's correction (Phys. Rev. B 89, 195205), and count from that method's own band edges. The ions beyond the cell are added, as a second vibration that a point charge displaces, to the relaxation energies, Huang–Rhys factors, light, barriers and cross-sections. Cross-sections follow Alkauskas, Yan and Van de Walle (Phys. Rev. B 90, 075202), on each method's anharmonic curves. All take HSE06's electron–phonon coupling with the bands within 26 meV of the edge, uncorrected for the cell's charge, and a point charge's Sommerfeld factor at HSE06's harmonic mean mass. That analysis is by our own code. There is no spin–orbit coupling, dispersion term, vibrational entropy or narrowing of the gap by vibrations.", "lab_check": {"result": "This kind missed most of the marks that were set before it was compared with measurements. Only its levels passed. The figures are HSE06's, mostly for Si, Ge and GaN, and no gate oxide or silicon nitride was checked.", "levels": "Passed in HSE06 and DD-r²SCAN, and missed in the other two. 55 of 57 were found, and missed by 0.13 eV on average (10% of the gap), and by up to 0.67. DD-r²SCAN's missed by 0.13, HISS's by 0.18 and r²SCAN's by 0.28. Differences within a host missed by 0.14 eV, which is 90% of their mean size, though those over 0.2 eV had the right sign in 93% of pairs. The only three in oxides (Ga₂O₃ and ZnO) were all about 0.4 eV too shallow (34 to 71% of their depth). HSE06's gaps of GaN and AlN are 8% too narrow, and the other hybrids' 5 to 16% too wide. Oxides' gaps may be further off.", "relaxation_energies": "Missed. 20 were too large by 0.17 eV on average (53% of the measured mean), as an offset and not a factor, and the other hybrids' were larger still. In GaN about 0.07 eV of that comes from how the measured ones are defined. Changes within a host were good to 28%, and those over 0.1 eV had the right sign in 96% of pairs. Ten phonon energies were 37% too low, largely as they leave out the ions beyond the cell.", "light": "Missed. All 16 energies were too low, by 0.45 eV on average (17%; DD-r²SCAN's missed by 12% and HISS's by 11%) and by up to 1.3 in ZnO, though changes over 0.2 eV within a host all had the right sign. Ten widths in GaN were within 11% on average, but their order was unreliable.", "cross_sections": "Missed badly. 30 of 44 got a value. The 16 that release under three times their relaxation energy were off by a median factor of 10, and by up to 10⁵. The other 14 were off by a median factor of about 6,000, and by up to 10¹⁰ or more, nearly all too low, as were all 7 at attractive centres.", "barriers": "Missed. The cross-sections' own had a value for only 11, which missed by 0.02 eV on average, or as much as their size. Of the 16 classical barriers on the curves, 8 were under 0.1 eV, and the rest were 0.12 to 2.3 eV. So a high barrier or a small cross-section here doesn't show that the real capture is slow."}, "known_error": "A random sample, of 69 levels of 25 defects, was repeated in HSE06 in a cell about twice as large, at one k-point. In gaps over 2 eV the levels moved by 0.3% of the gap on average, the relaxation energies by 1.5% of their mean and the barriers by 5% of theirs. In narrower gaps those were 1.3%, 7% and 27%, the last mostly in a few cases. Cross-sections typically moved under twofold, but at worst by over 10⁵ (in Ge). By the later, fuller set of those repeats, about one in nine distances between the minima, and one in seven Huang–Rhys factors, moved by 10% or more. Searching 26 crossings in all coordinates changed their barriers by about 20% of their mean, and lowered 5 by over 0.1 eV. In a small cell, VASP's HSE06 repeated 172 sums of the two relaxation energies to 0.3% of their mean in the wider gaps, and to 0.5% in the narrower. In one more it ended in another electronic state, and was 55% higher. A barrier that rests on an extended curve is rough. Searching 61 defects again, with three times the random moves, found a lower state at 7 of their 183 stable charges (4%).", "definitions": "Q is the mass-weighted distance along the straight line from the higher charge's minimum (x = 0) to the lower's (x = 1). A charge's relaxation energy is its energy at the other's structure above its own minimum. Its phonon energy is from the cell's curvature along Q about that minimum, and its Huang–Rhys factor counts the phonons in its relaxation. A barrier on the curves is the least classical energy at which the two states meet, with the carrier at its band's edge. Tunnelling or a crossing off the line can make a real activation energy far lower, and a repulsive centre's field adds to it. Marcus's is (released − λ)²/4λ, for the mean relaxation energy λ, where the two are within twofold. A capture is inverted if it releases more than the final charge's relaxation energy. Light's energies are vertical ones, between the level and that band's edge. They're given where they lie in the gap and both charges keep the carrier on the defect, and don't show that it glows. A width is at half height, for a Gaussian. It takes one vibration along the line for all those in the cell, and so is narrower than they would give wherever soft and stiff ones both take part. A cross-section is for direct capture by many phonons alone, into one final structure, and is the coefficient over √(3kT/m), with the density-of-states mass. It leaves out capture through excited or hydrogen-like states, other vibrations, Auger capture and light, so a real one can be far larger. The carrier is taken to be in its band, though many oxides trap holes by themselves. A host's atom between the sites, with an empty site beside it, has sometimes just swung aside by about 1 Å, with its bonds whole. A small v is a vacancy.", "notes_with_values_in_HSE06_unless_they_name_another_method": ["Some of these results are doubtful; see the notes after them."], "band_gap_eV": {"HSE06": 8.11, "DD-r²SCAN": 10.15, "HISS": 9.45, "r²SCAN": 7.15}, "level_above_valence_band_eV": {"HSE06": 0.72, "DD-r²SCAN": 1.74, "HISS": 1.21, "r²SCAN": 0.21}, "distance_between_the_minima_u½Å": {"HSE06": 1.95, "DD-r²SCAN": 2.16, "HISS": 2.16, "r²SCAN": 0.34}, "longest_move_of_an_atom_Å": {"HSE06": 0.2, "DD-r²SCAN": 0.19, "HISS": 0.19, "r²SCAN": 0.02}, "part_of_each_relaxation_energy_from_ions_beyond_the_cell_eV": 0.39, "states": [{"charge": 0, "net_spin_μB": 1, "structure_in_HSE06": "One Mg lies on a 6-fold site of Al, with 6 O at 1.94 to 2.07 Å. One Ga lies on a 6-fold site of Al, with 6 O at 1.84 to 2.34 Å. Those two atoms are 2.93 Å apart.", "relaxation_is_a_rough_one_from_an_extended_curve_in": "HSE06, HISS and r²SCAN", "relaxation_energy_eV": {"HSE06": 1.21, "DD-r²SCAN": 1.45, "HISS": 1.5, "r²SCAN": 0.43}, "phonon_energy_meV": {"HSE06": 43, "DD-r²SCAN": 46, "HISS": 46, "r²SCAN": 50}, "Huang_Rhys_factor": {"HSE06": 23.0, "DD-r²SCAN": 27.0, "HISS": 28.0, "r²SCAN": 4.4}}, {"charge": -1, "net_spin_μB": 0, "structure_in_HSE06": "One Mg lies on a 6-fold site of Al, with 6 O at 1.94 to 2.10 Å. One Ga lies on a 6-fold site of Al, with 6 O at 1.87 to 2.09 Å. Those two atoms are 2.79 Å apart.", "relaxation_energy_eV": {"HSE06": 1.55, "DD-r²SCAN": 1.77, "HISS": 1.77, "r²SCAN": 0.46}, "phonon_energy_meV": {"HSE06": 54, "DD-r²SCAN": 54, "HISS": 54, "r²SCAN": 67}, "Huang_Rhys_factor": {"HSE06": 25.0, "DD-r²SCAN": 29.0, "HISS": 29.0, "r²SCAN": 4.6}}], "electron_capture": {"reaction": "Ga_Al–Mg_Al(0) + e⁻ → Ga_Al–Mg_Al(-1)", "centre": "neutral", "energy_released_eV": {"HSE06": 7.4, "DD-r²SCAN": 8.41, "HISS": 8.24, "r²SCAN": 6.94}, "barrier_rests_on_an_extended_curve_in": "r²SCAN", "barrier_on_the_curves_eV": {"HSE06": "over 2.5", "DD-r²SCAN": "over 2.5", "HISS": "over 2.5", "r²SCAN": "over 2.5"}, "Marcus's_barrier_eV": {"HSE06": "over 2.5", "DD-r²SCAN": "over 2.5", "HISS": "over 2.5", "r²SCAN": "over 2.5"}, "emitted_light_eV": {"HSE06": 5.84, "DD-r²SCAN": 6.64, "HISS": 6.46, "r²SCAN": 6.49}, "its_width_at_0_K_eV": {"HSE06": 0.76, "DD-r²SCAN": 0.78, "HISS": 0.78, "r²SCAN": 0.52}, "absorbed_light_that_frees_the_carrier_eV": {"DD-r²SCAN": 9.86}, "doubts_on_the_cross_section": "In HSE06 the capture releases over three times its relaxation energy, where one vibration gives far too little, and other routes usually take over.", "direct_multiphonon_cross_section_at_300_K_cm²": {"HSE06": "under 1e-24", "DD-r²SCAN": "under 1e-24", "HISS": "under 1e-24", "r²SCAN": "under 1e-24"}, "in_HSE06": {"coupling_eV_per_u½Å": 0.073, "coupling_taken_at": "Ga_Al–Mg_Al(0)", "Sommerfeld_factor_at_300_K": 1.0}}, "hole_capture": {"reaction": "Ga_Al–Mg_Al(-1) + h⁺ → Ga_Al–Mg_Al(0)", "centre": "attractive", "energy_released_eV": {"HSE06": 0.72, "DD-r²SCAN": 1.74, "HISS": 1.21, "r²SCAN": 0.21}, "barrier_rests_on_an_extended_curve_in": "HSE06, DD-r²SCAN, HISS and r²SCAN", "barrier_on_the_curves_eV": {"HSE06": 0.06, "DD-r²SCAN": 0.01, "HISS": 0.02, "r²SCAN": 0.03}, "Marcus's_barrier_eV": {"HSE06": 0.08, "DD-r²SCAN": 0.0, "HISS": 0.03, "r²SCAN": 0.03}, "emitted_light_eV": {"DD-r²SCAN": 0.29}, "absorbed_light_that_frees_the_carrier_eV": {"HSE06": 2.27, "DD-r²SCAN": 3.51, "HISS": 2.98, "r²SCAN": 0.67}, "doubts_on_the_cross_section": "A value over 2.0e-14 cm² passes what s-wave scattering allows at 300 K, so it only shows that the capture is very fast.", "direct_multiphonon_cross_section_at_300_K_cm²": {"HSE06": 1.3e-14, "DD-r²SCAN": 6.4e-14, "HISS": 4.7e-14, "r²SCAN": 1.7e-15}, "its_range_among_the_hybrids_in_decades": 0.7, "in_HSE06": {"coupling_eV_per_u½Å": 0.021, "coupling_taken_at": "Ga_Al–Mg_Al(0)", "Sommerfeld_factor_at_300_K": 15.0, "coefficient_at_300_K_cm³_per_s": 1e-07, "cross_section_cm²": {"150 K": 2.3e-14, "450 K": 1e-14}, "its_activation_energy_near_300_K_eV": -0.02}}, "agreement_between_methods": {"the_level_lies": {"in the gap's lower half": "HSE06, DD-r²SCAN, HISS and r²SCAN"}, "the_lower_barrier_on_the_curves_is": {"the hole's": "HSE06, DD-r²SCAN, HISS and r²SCAN"}, "the_electron's_capture_is": {"inverted": "HSE06, DD-r²SCAN, HISS and r²SCAN"}, "the_hole's_capture_is": {"not inverted": "HSE06, HISS and r²SCAN", "inverted": "DD-r²SCAN"}, "range_of_λ_among_the_hybrids_as_percent_of_its_mean": 17}, "atoms_in_HSE06": {"orbital_that_takes_the_carrier": "By Löwdin's projections at x = 0.5 and one k-point, which can make like atoms differ, it has 52% on O6 (mostly p), 13% on O11 (mostly p) and 7% on O10 (mostly p), and 6% on the half of the atoms that is furthest from the defect.", "bonds_and_near_distances_that_change_most_Å_from_0_to_-1": ["O6–Ga1 2.336 → 1.997", "Al2–O12 1.859 → 1.964", "O1–Ga1 1.838 → 1.918", "O3–Al3 2.006 → 1.930", "Al4–O10 1.893 → 1.823", "Al1–O6 1.945 → 1.877"], "columns": "atom | place at x = 0, in Å from the defect's middle | move to x = 1, in Å | moments at x = 0 and 1, in μB | Bader charges likewise", "nearest_atoms": ["Mg1 | 0.03 1.43 -0.32 | 0.02 -0.05 -0.05 | 0.01 0.00 | 1.74 1.74", "Ga1 | -0.03 -1.43 0.32 | 0.08 0.08 -0.09 | 0.01 0.00 | 2.01 2.04", "O1 | -0.93 -2.85 1.05 | 0.03 0.05 -0.02 | 0.00 0.00 | -1.61 -1.62", "O2 | -0.72 0.11 1.08 | -0.01 0.01 0.02 | 0.01 0.00 | -1.58 -1.60", "O3 | 1.74 -1.46 0.99 | 0.03 -0.04 0.05 | 0.02 0.00 | -1.59 -1.62", "O4 | 1.05 2.83 -1.18 | 0.00 0.00 -0.01 | 0.01 0.00 | -1.71 -1.72", "O5 | -1.72 1.50 -1.18 | -0.01 0.00 0.00 | 0.00 0.00 | -1.71 -1.72", "O6 | 0.87 -0.08 -1.36 | -0.05 -0.12 0.14 | 0.65 0.00 | -1.10 -1.64", "O7 | -1.40 -1.38 -1.16 | -0.04 -0.01 -0.02 | 0.01 0.00 | -1.64 -1.66", "O8 | -0.73 2.68 1.09 | 0.01 0.00 -0.01 | 0.00 0.00 | -1.72 -1.72", "O9 | 1.55 1.38 1.07 | 0.00 0.00 0.01 | 0.00 0.00 | -1.72 -1.72", "O10 | 0.80 -2.61 -1.18 | 0.00 -0.09 0.00 | 0.05 0.00 | -1.62 -1.66", "Al1 | 0.06 -1.41 -2.52 | 0.00 0.02 0.06 | 0.01 0.00 | 2.59 2.59", "Al2 | 2.57 0.00 -2.06 | -0.13 -0.01 0.06 | 0.01 0.00 | 2.59 2.59", "O11 | 1.69 1.24 -3.28 | 0.02 0.01 -0.04 | 0.14 0.00 | -1.61 -1.73", "Al3 | 2.44 -2.76 2.35 | 0.00 0.00 0.00 | 0.00 0.00 | 2.59 2.59", "Al4 | 0.04 -4.14 -2.00 | 0.00 -0.01 0.00 | 0.00 0.00 | 2.59 2.59", "O12 | 3.92 -0.02 -3.34 | -0.03 0.01 0.02 | 0.00 0.00 | -1.73 -1.73"]}, "curves_in_HSE06": {"columns": "x | Q in u½Å | the cell's energy in eV above its own minimum, of Ga_Al–Mg_Al(0) | of Ga_Al–Mg_Al(-1). Brackets mark a point that the curve leaves out, as one charge's electrons are changing their state there or before it, and a dash one that wasn't obtained.", "points": ["-1.65 | -3.23 | 2.609 | 7.542", "-1.23 | -2.40 | 1.408 | 5.363", "-0.82 | -1.60 | 0.610 | 3.627", "-0.42 | -0.83 | 0.158 | 2.270", "0.00 | 0.00 | 0.000 | 1.160", "0.25 | 0.49 | 0.050 | 0.670", "0.50 | 0.98 | 0.187 | 0.308", "0.75 | 1.46 | (0.364) | 0.080", "1.00 | 1.95 | (0.457) | 0.000", "1.33 | 2.60 | (0.631) | 0.162", "1.64 | 3.19 | (1.097) | 0.634", "1.92 | 3.74 | (1.895) | 1.443", "2.18 | 4.26 | (3.094) | 2.657"]}, "host_crystal": {"primitive_cell_Å": ["-4.7596 0.0000 0.0000", "2.3798 -4.1219 0.0000", "-2.3798 1.3740 4.3321"], "supercell_matrix": [[-2, -3, -1], [0, 2, -1], [3, 0, -1]], "nearest_image_Å": 12.7, "means_over_directions_in_r²SCAN": {"optical_permittivity": 3.1, "static_permittivity": 10.1, "mean_longitudinal_optical_phonon_meV": 108}, "masses_of_one_band_and_valley_in_HSE06": {"electron": {"density_of_states": 0.38, "harmonic_mean": 0.38}, "hole": {"density_of_states": 2.1, "harmonic_mean": 0.9}}}, "notes_on_the_results": {"notes_with_values_in_HSE06_unless_they_name_another_method": ["In DD-r²SCAN the carrier changes its orbital on the defect between the minima. The curves keep to one orbital, so barriers beyond that change are less sure.", "In r²SCAN the carrier's orbital reaches across much of the cell, so its values may depend on the cell's size."]}, "run_times": ["HSE06 relaxation and search for lower electronic states in our DFT code, 3 runs (190 atoms): 24 to 28 s each on one H100.", "HSE06 in our DFT code: both charges' relaxations, the points of both curves, and the searches for lower electronic states (190 atoms): 169 s on one H100.", "HSE06 relaxation of the perfect supercell, and band edges in the primitive cell, in our DFT code (190 atoms): 22 s on one H200.", "HSE06 electron–phonon couplings with the band edges in our DFT code (190 atoms): 81 s on one H100.", "DD-r²SCAN in our DFT code: both charges' relaxations, the points of both curves, and the searches for lower electronic states (190 atoms): 228 s on one H100.", "DD-r²SCAN relaxation of the perfect supercell, and band edges in the primitive cell, in our DFT code (190 atoms): 14 s on one H200.", "HISS in our DFT code: both charges' relaxations, the points of both curves, and the searches for lower electronic states (190 atoms): 277 s on one H100.", "HISS relaxation of the perfect supercell, and band edges in the primitive cell, in our DFT code (190 atoms): 28 s on one H200.", "r²SCAN in our DFT code: both charges' relaxations, the points of both curves, and the searches for lower electronic states (190 atoms): 724 s on 32 vCPUs (AMD EPYC 9755).", "r²SCAN relaxation of the perfect supercell, and band edges in the primitive cell, in our DFT code (190 atoms): 12 s on 32 vCPUs (AMD EPYC)."]}